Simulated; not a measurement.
{"series": "on several surfaces: first InMe₃ binds at X–H and loses Me as CH₄; and in this step H₂O replaces the grafted group's Me with OH, releasing CH₄", "what_changes": "the surface", "about": "These values are gathered from the members' own records, and the series may have further members that aren't given here. A pair of members is compared in the methods that have both. The methods disagree on it if two put it in opposite orders, each by more than any stated margin, and it's otherwise too close to tell if one is within that margin. Signs are counted likewise. A percentage is null where the mean size is within the margin. Agreement between methods doesn't show that they're right.", "quantities": [{"quantity": "the barrier from the lowest earlier minimum on the surface to the saddle, in eV", "methods_and_checks": [{"for": ["hydroxylated bixbyite In₂O₃(111), with 3.4 bridging OH per nm²", "hydroxylated rutile SnO₂(110), with 4.7 terminal OH and 4.7 bridging OH per nm²", "hydroxylated wurtzite ZnO(0001), with 5.6 bridging OH per nm²"], "about": "Plane-wave PAW DFT on slabs in the DFT code, with no zero-point terms. A learned potential proposed the structures, r²SCAN+rVV10 converged them, and any other method is a single point on those. This sort of step missed our check against measurements. Against 4 measured apparent activation energies, of silanes with silica's OH and of water with Al–CH₃, with zero-point terms added, r²SCAN+rVV10 was off by 0.27 eV on average (31% of their mean size), and too low in 2. On the same structures the error was 0.26 eV (30%) in HSE06-D3(BJ), 0.28 eV (33%) in rev-vdW-DF2, 0.48 eV (56%) in RPBE. Of 5 differences over 0.3 eV between those cases, r²SCAN+rVV10 had the right sign in 3, and was off by 0.45 eV (55%) on average. One reference was measured in supercritical CO₂, and one is our slope through two measured rates. No barrier of a metal precursor, or on a nitride, was checked. As a rough test of energies, one molecule's ligand exchanges in r²SCAN+rVV10 released this share of a whole cycle's measured heat, which includes the film's condensation: 72% for Al₂O₃. RPBE has no dispersion term, so can put a state that dispersion binds, as it does a large adsorbed molecule, far too high. The methods' agreement is therefore also counted without it."}, {"for": ["α-cristobalite SiO₂(101) with 4.9 single silanols per nm²"], "about": "Plane-wave PAW DFT on slabs in the DFT code, with no zero-point terms. A learned potential proposed the structures, r²SCAN+rVV10 converged them, and any other method is a single point on those. This sort of step missed our check against measurements. Against 4 measured apparent activation energies, of silanes with silica's OH and of water with Al–CH₃, with zero-point terms added, r²SCAN+rVV10 was off by 0.27 eV on average (31% of their mean size), and too low in 2. On the same structures the error was 0.26 eV (30%) in HSE06-D3(BJ), 0.28 eV (33%) in rev-vdW-DF2, 0.48 eV (56%) in RPBE. Of 5 differences over 0.3 eV between those cases, r²SCAN+rVV10 had the right sign in 3, and was off by 0.45 eV (55%) on average. One reference was measured in supercritical CO₂, and one is our slope through two measured rates. No barrier of a metal precursor, or on a nitride, was checked. As a rough test of energies, one molecule's ligand exchanges in r²SCAN+rVV10 released this share of a whole cycle's measured heat, which includes the film's condensation: 72% for Al₂O₃. RPBE has no dispersion term, so can put a state that dispersion binds, as it does a large adsorbed molecule, far too high. The methods' agreement is therefore also counted without it. A value “on a cluster” is a hybrid's on the slab, corrected to the named method on a cluster that is cut from it, and so isn't independent of that hybrid's."}], "members": [{"member": "hydroxylated bixbyite In₂O₃(111), with 3.4 bridging OH per nm²", "r²SCAN+rVV10": 1.32, "HSE06-D3(BJ)": 1.44, "rev-vdW-DF2": 1.33, "RPBE": 1.36, "ωB97M-V": 1.49}, {"member": "hydroxylated rutile SnO₂(110), with 4.7 terminal OH and 4.7 bridging OH per nm²", "note": "Its own record lists a doubt.", "r²SCAN+rVV10": 1.06, "HSE06-D3(BJ)": 1.23, "rev-vdW-DF2": 1.16, "RPBE": 1.23, "ωB97M-V": 1.22}, {"member": "hydroxylated wurtzite ZnO(0001), with 5.6 bridging OH per nm²", "r²SCAN+rVV10": 1.06, "HSE06-D3(BJ)": 1.15, "rev-vdW-DF2": 1.01, "RPBE": 1.03, "ωB97M-V": 1.21}, {"member": "α-cristobalite SiO₂(101) with 4.9 single silanols per nm²", "r²SCAN+rVV10": 1.11, "CCSD(T) on a cluster": 1.37, "HSE06-D3(BJ)": 1.27, "rev-vdW-DF2": 1.15, "RPBE": 1.21, "ωB97M-V": 1.3}], "agreement": {"margin": 0.03, "all methods but RPBE and CCSD(T) on a cluster": {"on_each_member's_sign": {"agree": 4, "disagree": 0}, "on_each_pair's_order": {"agree": 4, "disagree": 0, "too_close_to_tell": 2}}, "all methods": {"on_each_member's_sign": {"agree": 4, "disagree": 0}, "on_each_pair's_order": {"agree": 4, "disagree": 0, "too_close_to_tell": 2}}, "HSE06-D3(BJ) against r²SCAN+rVV10": {"on_each_member's_sign": {"agree": 4, "disagree": 0}, "on_each_pair's_order": {"agree": 5, "disagree": 0, "too_close_to_tell": 1}, "mean_difference": 0.135, "mean_absolute_difference_as_percent_of_the_mean_size": 11.9, "mean_absolute_difference_in_changes_between_members_as_percent_of_their_mean_size": 33.7}, "rev-vdW-DF2 against r²SCAN+rVV10": {"on_each_member's_sign": {"agree": 4, "disagree": 0}, "on_each_pair's_order": {"agree": 4, "disagree": 0, "too_close_to_tell": 2}, "mean_difference": 0.025, "mean_absolute_difference_as_percent_of_the_mean_size": 4.4, "mean_absolute_difference_in_changes_between_members_as_percent_of_their_mean_size": 57.8}, "ωB97M-V against r²SCAN+rVV10": {"on_each_member's_sign": {"agree": 4, "disagree": 0}, "on_each_pair's_order": {"agree": 5, "disagree": 0, "too_close_to_tell": 1}, "mean_difference": 0.167, "mean_absolute_difference_as_percent_of_the_mean_size": 14.7, "mean_absolute_difference_in_changes_between_members_as_percent_of_their_mean_size": 15.7}, "RPBE against r²SCAN+rVV10": {"on_each_member's_sign": {"agree": 4, "disagree": 0}, "on_each_pair's_order": {"agree": 4, "disagree": 0, "too_close_to_tell": 2}, "mean_difference": 0.07, "mean_absolute_difference_as_percent_of_the_mean_size": 7.5, "mean_absolute_difference_in_changes_between_members_as_percent_of_their_mean_size": 79.5}}}, {"quantity": "the largest rise on the whole way from the reactants to the products, any desorption included, in eV", "methods_and_checks": [{"for": ["hydroxylated bixbyite In₂O₃(111), with 3.4 bridging OH per nm²", "hydroxylated rutile SnO₂(110), with 4.7 terminal OH and 4.7 bridging OH per nm²", "hydroxylated wurtzite ZnO(0001), with 5.6 bridging OH per nm²"], "about": "Plane-wave PAW DFT on slabs in the DFT code, with no zero-point terms. A learned potential proposed the structures, r²SCAN+rVV10 converged them, and any other method is a single point on those. This sort of step missed our check against measurements. Against 4 measured apparent activation energies, of silanes with silica's OH and of water with Al–CH₃, with zero-point terms added, r²SCAN+rVV10 was off by 0.27 eV on average (31% of their mean size), and too low in 2. On the same structures the error was 0.26 eV (30%) in HSE06-D3(BJ), 0.28 eV (33%) in rev-vdW-DF2, 0.48 eV (56%) in RPBE. Of 5 differences over 0.3 eV between those cases, r²SCAN+rVV10 had the right sign in 3, and was off by 0.45 eV (55%) on average. One reference was measured in supercritical CO₂, and one is our slope through two measured rates. No barrier of a metal precursor, or on a nitride, was checked. As a rough test of energies, one molecule's ligand exchanges in r²SCAN+rVV10 released this share of a whole cycle's measured heat, which includes the film's condensation: 72% for Al₂O₃. RPBE has no dispersion term, so can put a state that dispersion binds, as it does a large adsorbed molecule, far too high. The methods' agreement is therefore also counted without it."}, {"for": ["α-cristobalite SiO₂(101) with 4.9 single silanols per nm²"], "about": "Plane-wave PAW DFT on slabs in the DFT code, with no zero-point terms. A learned potential proposed the structures, r²SCAN+rVV10 converged them, and any other method is a single point on those. This sort of step missed our check against measurements. Against 4 measured apparent activation energies, of silanes with silica's OH and of water with Al–CH₃, with zero-point terms added, r²SCAN+rVV10 was off by 0.27 eV on average (31% of their mean size), and too low in 2. On the same structures the error was 0.26 eV (30%) in HSE06-D3(BJ), 0.28 eV (33%) in rev-vdW-DF2, 0.48 eV (56%) in RPBE. Of 5 differences over 0.3 eV between those cases, r²SCAN+rVV10 had the right sign in 3, and was off by 0.45 eV (55%) on average. One reference was measured in supercritical CO₂, and one is our slope through two measured rates. No barrier of a metal precursor, or on a nitride, was checked. As a rough test of energies, one molecule's ligand exchanges in r²SCAN+rVV10 released this share of a whole cycle's measured heat, which includes the film's condensation: 72% for Al₂O₃. RPBE has no dispersion term, so can put a state that dispersion binds, as it does a large adsorbed molecule, far too high. The methods' agreement is therefore also counted without it. A value “on a cluster” is a hybrid's on the slab, corrected to the named method on a cluster that is cut from it, and so isn't independent of that hybrid's."}], "members": [{"member": "hydroxylated bixbyite In₂O₃(111), with 3.4 bridging OH per nm²", "r²SCAN+rVV10": 1.32, "HSE06-D3(BJ)": 1.44, "rev-vdW-DF2": 1.33, "RPBE": 1.36, "ωB97M-V": 1.49}, {"member": "hydroxylated rutile SnO₂(110), with 4.7 terminal OH and 4.7 bridging OH per nm²", "note": "Its own record lists a doubt.", "r²SCAN+rVV10": 1.06, "HSE06-D3(BJ)": 1.23, "rev-vdW-DF2": 1.16, "RPBE": 1.23, "ωB97M-V": 1.22}, {"member": "hydroxylated wurtzite ZnO(0001), with 5.6 bridging OH per nm²", "r²SCAN+rVV10": 1.06, "HSE06-D3(BJ)": 1.15, "rev-vdW-DF2": 1.01, "RPBE": 1.03, "ωB97M-V": 1.21}, {"member": "α-cristobalite SiO₂(101) with 4.9 single silanols per nm²", "r²SCAN+rVV10": 1.11, "CCSD(T) on a cluster": 1.37, "HSE06-D3(BJ)": 1.27, "rev-vdW-DF2": 1.15, "RPBE": 1.21, "ωB97M-V": 1.3}], "agreement": {"margin": 0.03, "all methods but RPBE and CCSD(T) on a cluster": {"on_each_member's_sign": {"agree": 4, "disagree": 0}, "on_each_pair's_order": {"agree": 4, "disagree": 0, "too_close_to_tell": 2}}, "all methods": {"on_each_member's_sign": {"agree": 4, "disagree": 0}, "on_each_pair's_order": {"agree": 4, "disagree": 0, "too_close_to_tell": 2}}, "HSE06-D3(BJ) against r²SCAN+rVV10": {"on_each_member's_sign": {"agree": 4, "disagree": 0}, "on_each_pair's_order": {"agree": 5, "disagree": 0, "too_close_to_tell": 1}, "mean_difference": 0.135, "mean_absolute_difference_as_percent_of_the_mean_size": 11.9, "mean_absolute_difference_in_changes_between_members_as_percent_of_their_mean_size": 33.7}, "rev-vdW-DF2 against r²SCAN+rVV10": {"on_each_member's_sign": {"agree": 4, "disagree": 0}, "on_each_pair's_order": {"agree": 4, "disagree": 0, "too_close_to_tell": 2}, "mean_difference": 0.025, "mean_absolute_difference_as_percent_of_the_mean_size": 4.4, "mean_absolute_difference_in_changes_between_members_as_percent_of_their_mean_size": 57.8}, "ωB97M-V against r²SCAN+rVV10": {"on_each_member's_sign": {"agree": 4, "disagree": 0}, "on_each_pair's_order": {"agree": 5, "disagree": 0, "too_close_to_tell": 1}, "mean_difference": 0.167, "mean_absolute_difference_as_percent_of_the_mean_size": 14.7, "mean_absolute_difference_in_changes_between_members_as_percent_of_their_mean_size": 15.7}, "RPBE against r²SCAN+rVV10": {"on_each_member's_sign": {"agree": 4, "disagree": 0}, "on_each_pair's_order": {"agree": 4, "disagree": 0, "too_close_to_tell": 2}, "mean_difference": 0.07, "mean_absolute_difference_as_percent_of_the_mean_size": 7.5, "mean_absolute_difference_in_changes_between_members_as_percent_of_their_mean_size": 79.5}}}, {"quantity": "the saddle's energy from the gas, in eV", "methods_and_checks": [{"for": ["hydroxylated bixbyite In₂O₃(111), with 3.4 bridging OH per nm²", "hydroxylated rutile SnO₂(110), with 4.7 terminal OH and 4.7 bridging OH per nm²", "hydroxylated wurtzite ZnO(0001), with 5.6 bridging OH per nm²"], "about": "Plane-wave PAW DFT on slabs in the DFT code, with no zero-point terms. A learned potential proposed the structures, r²SCAN+rVV10 converged them, and any other method is a single point on those. This sort of step missed our check against measurements. Against 4 measured apparent activation energies, of silanes with silica's OH and of water with Al–CH₃, with zero-point terms added, r²SCAN+rVV10 was off by 0.27 eV on average (31% of their mean size), and too low in 2. On the same structures the error was 0.26 eV (30%) in HSE06-D3(BJ), 0.28 eV (33%) in rev-vdW-DF2, 0.48 eV (56%) in RPBE. Of 5 differences over 0.3 eV between those cases, r²SCAN+rVV10 had the right sign in 3, and was off by 0.45 eV (55%) on average. One reference was measured in supercritical CO₂, and one is our slope through two measured rates. No barrier of a metal precursor, or on a nitride, was checked. As a rough test of energies, one molecule's ligand exchanges in r²SCAN+rVV10 released this share of a whole cycle's measured heat, which includes the film's condensation: 72% for Al₂O₃. RPBE has no dispersion term, so can put a state that dispersion binds, as it does a large adsorbed molecule, far too high. The methods' agreement is therefore also counted without it."}, {"for": ["α-cristobalite SiO₂(101) with 4.9 single silanols per nm²"], "about": "Plane-wave PAW DFT on slabs in the DFT code, with no zero-point terms. A learned potential proposed the structures, r²SCAN+rVV10 converged them, and any other method is a single point on those. This sort of step missed our check against measurements. Against 4 measured apparent activation energies, of silanes with silica's OH and of water with Al–CH₃, with zero-point terms added, r²SCAN+rVV10 was off by 0.27 eV on average (31% of their mean size), and too low in 2. On the same structures the error was 0.26 eV (30%) in HSE06-D3(BJ), 0.28 eV (33%) in rev-vdW-DF2, 0.48 eV (56%) in RPBE. Of 5 differences over 0.3 eV between those cases, r²SCAN+rVV10 had the right sign in 3, and was off by 0.45 eV (55%) on average. One reference was measured in supercritical CO₂, and one is our slope through two measured rates. No barrier of a metal precursor, or on a nitride, was checked. As a rough test of energies, one molecule's ligand exchanges in r²SCAN+rVV10 released this share of a whole cycle's measured heat, which includes the film's condensation: 72% for Al₂O₃. RPBE has no dispersion term, so can put a state that dispersion binds, as it does a large adsorbed molecule, far too high. The methods' agreement is therefore also counted without it. A value “on a cluster” is a hybrid's on the slab, corrected to the named method on a cluster that is cut from it, and so isn't independent of that hybrid's."}], "members": [{"member": "hydroxylated bixbyite In₂O₃(111), with 3.4 bridging OH per nm²", "r²SCAN+rVV10": 0.18, "HSE06-D3(BJ)": 0.41, "rev-vdW-DF2": 0.38, "RPBE": 0.92, "ωB97M-V": 0.42}, {"member": "hydroxylated rutile SnO₂(110), with 4.7 terminal OH and 4.7 bridging OH per nm²", "note": "Its own record lists a doubt.", "r²SCAN+rVV10": 0.3, "HSE06-D3(BJ)": 0.5, "rev-vdW-DF2": 0.45, "RPBE": 0.92, "ωB97M-V": 0.53}, {"member": "hydroxylated wurtzite ZnO(0001), with 5.6 bridging OH per nm²", "r²SCAN+rVV10": -0.15, "HSE06-D3(BJ)": -0.01, "rev-vdW-DF2": -0.05, "RPBE": 0.4, "ωB97M-V": 0.12}, {"member": "α-cristobalite SiO₂(101) with 4.9 single silanols per nm²", "r²SCAN+rVV10": 0.29, "CCSD(T) on a cluster": 0.64, "HSE06-D3(BJ)": 0.49, "rev-vdW-DF2": 0.45, "RPBE": 0.82, "ωB97M-V": 0.57}], "agreement": {"margin": 0.03, "all methods but RPBE and CCSD(T) on a cluster": {"on_each_member's_sign": {"agree": 3, "disagree": 1}, "on_each_pair's_order": {"agree": 5, "disagree": 0, "too_close_to_tell": 1}}, "all methods": {"on_each_member's_sign": {"agree": 3, "disagree": 1}, "on_each_pair's_order": {"agree": 3, "disagree": 2, "too_close_to_tell": 1}}, "HSE06-D3(BJ) against r²SCAN+rVV10": {"on_each_member's_sign": {"agree": 3, "disagree": 0, "too_close_to_tell": 1}, "on_each_pair's_order": {"agree": 5, "disagree": 0, "too_close_to_tell": 1}, "mean_difference": 0.193, "mean_absolute_difference_as_percent_of_the_mean_size": 83.7, "mean_absolute_difference_in_changes_between_members_as_percent_of_their_mean_size": 18.5}, "rev-vdW-DF2 against r²SCAN+rVV10": {"on_each_member's_sign": {"agree": 4, "disagree": 0}, "on_each_pair's_order": {"agree": 5, "disagree": 0, "too_close_to_tell": 1}, "mean_difference": 0.153, "mean_absolute_difference_as_percent_of_the_mean_size": 66.3, "mean_absolute_difference_in_changes_between_members_as_percent_of_their_mean_size": 21.2}, "ωB97M-V against r²SCAN+rVV10": {"on_each_member's_sign": {"agree": 3, "disagree": 1}, "on_each_pair's_order": {"agree": 5, "disagree": 0, "too_close_to_tell": 1}, "mean_difference": 0.255, "mean_absolute_difference_as_percent_of_the_mean_size": 110.9, "mean_absolute_difference_in_changes_between_members_as_percent_of_their_mean_size": 12.3}, "RPBE against r²SCAN+rVV10": {"on_each_member's_sign": {"agree": 3, "disagree": 1}, "on_each_pair's_order": {"agree": 3, "disagree": 1, "too_close_to_tell": 2}, "mean_difference": 0.61, "mean_absolute_difference_as_percent_of_the_mean_size": 265.2, "mean_absolute_difference_in_changes_between_members_as_percent_of_their_mean_size": 47.9}}}, {"quantity": "the adsorption energy, in eV", "methods_and_checks": [{"for": ["hydroxylated bixbyite In₂O₃(111), with 3.4 bridging OH per nm²", "hydroxylated rutile SnO₂(110), with 4.7 terminal OH and 4.7 bridging OH per nm²", "hydroxylated wurtzite ZnO(0001), with 5.6 bridging OH per nm²"], "about": "Plane-wave PAW DFT on slabs in the DFT code, with no zero-point terms. A learned potential proposed the structures, r²SCAN+rVV10 converged them, and any other method is a single point on those. This sort of step missed our check against measurements. Against 4 measured apparent activation energies, of silanes with silica's OH and of water with Al–CH₃, with zero-point terms added, r²SCAN+rVV10 was off by 0.27 eV on average (31% of their mean size), and too low in 2. On the same structures the error was 0.26 eV (30%) in HSE06-D3(BJ), 0.28 eV (33%) in rev-vdW-DF2, 0.48 eV (56%) in RPBE. Of 5 differences over 0.3 eV between those cases, r²SCAN+rVV10 had the right sign in 3, and was off by 0.45 eV (55%) on average. One reference was measured in supercritical CO₂, and one is our slope through two measured rates. No barrier of a metal precursor, or on a nitride, was checked. As a rough test of energies, one molecule's ligand exchanges in r²SCAN+rVV10 released this share of a whole cycle's measured heat, which includes the film's condensation: 72% for Al₂O₃. RPBE has no dispersion term, so can put a state that dispersion binds, as it does a large adsorbed molecule, far too high. The methods' agreement is therefore also counted without it."}, {"for": ["α-cristobalite SiO₂(101) with 4.9 single silanols per nm²"], "about": "Plane-wave PAW DFT on slabs in the DFT code, with no zero-point terms. A learned potential proposed the structures, r²SCAN+rVV10 converged them, and any other method is a single point on those. This sort of step missed our check against measurements. Against 4 measured apparent activation energies, of silanes with silica's OH and of water with Al–CH₃, with zero-point terms added, r²SCAN+rVV10 was off by 0.27 eV on average (31% of their mean size), and too low in 2. On the same structures the error was 0.26 eV (30%) in HSE06-D3(BJ), 0.28 eV (33%) in rev-vdW-DF2, 0.48 eV (56%) in RPBE. Of 5 differences over 0.3 eV between those cases, r²SCAN+rVV10 had the right sign in 3, and was off by 0.45 eV (55%) on average. One reference was measured in supercritical CO₂, and one is our slope through two measured rates. No barrier of a metal precursor, or on a nitride, was checked. As a rough test of energies, one molecule's ligand exchanges in r²SCAN+rVV10 released this share of a whole cycle's measured heat, which includes the film's condensation: 72% for Al₂O₃. RPBE has no dispersion term, so can put a state that dispersion binds, as it does a large adsorbed molecule, far too high. The methods' agreement is therefore also counted without it. A value “on a cluster” is a hybrid's on the slab, corrected to the named method on a cluster that is cut from it, and so isn't independent of that hybrid's."}], "members": [{"member": "hydroxylated bixbyite In₂O₃(111), with 3.4 bridging OH per nm²", "r²SCAN+rVV10": -1.14, "HSE06-D3(BJ)": -1.03, "rev-vdW-DF2": -0.95, "RPBE": -0.44, "ωB97M-V": -1.07}, {"member": "hydroxylated rutile SnO₂(110), with 4.7 terminal OH and 4.7 bridging OH per nm²", "note": "Its own record lists a doubt.", "r²SCAN+rVV10": -0.77, "HSE06-D3(BJ)": -0.73, "rev-vdW-DF2": -0.71, "RPBE": -0.3, "ωB97M-V": -0.69}, {"member": "hydroxylated wurtzite ZnO(0001), with 5.6 bridging OH per nm²", "note": "In its adsorbed state a bond of the surface's own has already changed.", "r²SCAN+rVV10": -1.2, "HSE06-D3(BJ)": -1.16, "rev-vdW-DF2": -1.05, "RPBE": -0.63, "ωB97M-V": -1.09}, {"member": "α-cristobalite SiO₂(101) with 4.9 single silanols per nm²", "r²SCAN+rVV10": -0.81, "CCSD(T) on a cluster": -0.73, "HSE06-D3(BJ)": -0.78, "rev-vdW-DF2": -0.7, "RPBE": -0.39, "ωB97M-V": -0.73}], "agreement": {"margin": 0.03, "all methods but RPBE and CCSD(T) on a cluster": {"on_each_member's_sign": {"agree": 4, "disagree": 0}, "on_each_pair's_order": {"agree": 4, "disagree": 0, "too_close_to_tell": 2}}, "all methods": {"on_each_member's_sign": {"agree": 4, "disagree": 0}, "on_each_pair's_order": {"agree": 4, "disagree": 0, "too_close_to_tell": 2}}, "HSE06-D3(BJ) against r²SCAN+rVV10": {"on_each_member's_sign": {"agree": 4, "disagree": 0}, "on_each_pair's_order": {"agree": 6, "disagree": 0}, "mean_difference": 0.055, "mean_absolute_difference_as_percent_of_the_mean_size": 5.6, "mean_absolute_difference_in_changes_between_members_as_percent_of_their_mean_size": 14.8}, "rev-vdW-DF2 against r²SCAN+rVV10": {"on_each_member's_sign": {"agree": 4, "disagree": 0}, "on_each_pair's_order": {"agree": 5, "disagree": 0, "too_close_to_tell": 1}, "mean_difference": 0.128, "mean_absolute_difference_as_percent_of_the_mean_size": 13.0, "mean_absolute_difference_in_changes_between_members_as_percent_of_their_mean_size": 26.5}, "ωB97M-V against r²SCAN+rVV10": {"on_each_member's_sign": {"agree": 4, "disagree": 0}, "on_each_pair's_order": {"agree": 5, "disagree": 0, "too_close_to_tell": 1}, "mean_difference": 0.085, "mean_absolute_difference_as_percent_of_the_mean_size": 8.7, "mean_absolute_difference_in_changes_between_members_as_percent_of_their_mean_size": 7.4}, "RPBE against r²SCAN+rVV10": {"on_each_member's_sign": {"agree": 4, "disagree": 0}, "on_each_pair's_order": {"agree": 6, "disagree": 0}, "mean_difference": 0.54, "mean_absolute_difference_as_percent_of_the_mean_size": 55.1, "mean_absolute_difference_in_changes_between_members_as_percent_of_their_mean_size": 58.0}}}, {"quantity": "the reaction energy, in eV", "methods_and_checks": [{"for": ["hydroxylated bixbyite In₂O₃(111), with 3.4 bridging OH per nm²", "hydroxylated rutile SnO₂(110), with 4.7 terminal OH and 4.7 bridging OH per nm²", "hydroxylated wurtzite ZnO(0001), with 5.6 bridging OH per nm²"], "about": "Plane-wave PAW DFT on slabs in the DFT code, with no zero-point terms. A learned potential proposed the structures, r²SCAN+rVV10 converged them, and any other method is a single point on those. This sort of step missed our check against measurements. Against 4 measured apparent activation energies, of silanes with silica's OH and of water with Al–CH₃, with zero-point terms added, r²SCAN+rVV10 was off by 0.27 eV on average (31% of their mean size), and too low in 2. On the same structures the error was 0.26 eV (30%) in HSE06-D3(BJ), 0.28 eV (33%) in rev-vdW-DF2, 0.48 eV (56%) in RPBE. Of 5 differences over 0.3 eV between those cases, r²SCAN+rVV10 had the right sign in 3, and was off by 0.45 eV (55%) on average. One reference was measured in supercritical CO₂, and one is our slope through two measured rates. No barrier of a metal precursor, or on a nitride, was checked. As a rough test of energies, one molecule's ligand exchanges in r²SCAN+rVV10 released this share of a whole cycle's measured heat, which includes the film's condensation: 72% for Al₂O₃. RPBE has no dispersion term, so can put a state that dispersion binds, as it does a large adsorbed molecule, far too high. The methods' agreement is therefore also counted without it."}, {"for": ["α-cristobalite SiO₂(101) with 4.9 single silanols per nm²"], "about": "Plane-wave PAW DFT on slabs in the DFT code, with no zero-point terms. A learned potential proposed the structures, r²SCAN+rVV10 converged them, and any other method is a single point on those. This sort of step missed our check against measurements. Against 4 measured apparent activation energies, of silanes with silica's OH and of water with Al–CH₃, with zero-point terms added, r²SCAN+rVV10 was off by 0.27 eV on average (31% of their mean size), and too low in 2. On the same structures the error was 0.26 eV (30%) in HSE06-D3(BJ), 0.28 eV (33%) in rev-vdW-DF2, 0.48 eV (56%) in RPBE. Of 5 differences over 0.3 eV between those cases, r²SCAN+rVV10 had the right sign in 3, and was off by 0.45 eV (55%) on average. One reference was measured in supercritical CO₂, and one is our slope through two measured rates. No barrier of a metal precursor, or on a nitride, was checked. As a rough test of energies, one molecule's ligand exchanges in r²SCAN+rVV10 released this share of a whole cycle's measured heat, which includes the film's condensation: 72% for Al₂O₃. RPBE has no dispersion term, so can put a state that dispersion binds, as it does a large adsorbed molecule, far too high. The methods' agreement is therefore also counted without it. A value “on a cluster” is a hybrid's on the slab, corrected to the named method on a cluster that is cut from it, and so isn't independent of that hybrid's."}], "members": [{"member": "hydroxylated bixbyite In₂O₃(111), with 3.4 bridging OH per nm²", "r²SCAN+rVV10": -1.03, "HSE06-D3(BJ)": -0.78, "rev-vdW-DF2": -0.83, "RPBE": -0.68, "ωB97M-V": -0.91}, {"member": "hydroxylated rutile SnO₂(110), with 4.7 terminal OH and 4.7 bridging OH per nm²", "note": "Its own record lists a doubt.", "r²SCAN+rVV10": -1.03, "HSE06-D3(BJ)": -0.91, "rev-vdW-DF2": -0.93, "RPBE": -0.9, "ωB97M-V": -0.92}, {"member": "hydroxylated wurtzite ZnO(0001), with 5.6 bridging OH per nm²", "r²SCAN+rVV10": -1.37, "HSE06-D3(BJ)": -1.19, "rev-vdW-DF2": -1.22, "RPBE": -1.18, "ωB97M-V": -1.3}, {"member": "α-cristobalite SiO₂(101) with 4.9 single silanols per nm²", "r²SCAN+rVV10": -0.97, "CCSD(T) on a cluster": -0.91, "HSE06-D3(BJ)": -0.87, "rev-vdW-DF2": -0.88, "RPBE": -0.98, "ωB97M-V": -0.87}], "agreement": {"margin": 0.03, "all methods but RPBE and CCSD(T) on a cluster": {"on_each_member's_sign": {"agree": 4, "disagree": 0}, "on_each_pair's_order": {"agree": 4, "disagree": 1, "too_close_to_tell": 1}}, "all methods": {"on_each_member's_sign": {"agree": 4, "disagree": 0}, "on_each_pair's_order": {"agree": 3, "disagree": 2, "too_close_to_tell": 1}}, "HSE06-D3(BJ) against r²SCAN+rVV10": {"on_each_member's_sign": {"agree": 4, "disagree": 0}, "on_each_pair's_order": {"agree": 4, "disagree": 1, "too_close_to_tell": 1}, "mean_difference": 0.163, "mean_absolute_difference_as_percent_of_the_mean_size": 14.8, "mean_absolute_difference_in_changes_between_members_as_percent_of_their_mean_size": 42.5}, "rev-vdW-DF2 against r²SCAN+rVV10": {"on_each_member's_sign": {"agree": 4, "disagree": 0}, "on_each_pair's_order": {"agree": 4, "disagree": 1, "too_close_to_tell": 1}, "mean_difference": 0.135, "mean_absolute_difference_as_percent_of_the_mean_size": 12.3, "mean_absolute_difference_in_changes_between_members_as_percent_of_their_mean_size": 31.7}, "ωB97M-V against r²SCAN+rVV10": {"on_each_member's_sign": {"agree": 4, "disagree": 0}, "on_each_pair's_order": {"agree": 5, "disagree": 0, "too_close_to_tell": 1}, "mean_difference": 0.1, "mean_absolute_difference_as_percent_of_the_mean_size": 9.1, "mean_absolute_difference_in_changes_between_members_as_percent_of_their_mean_size": 13.3}, "RPBE against r²SCAN+rVV10": {"on_each_member's_sign": {"agree": 4, "disagree": 0}, "on_each_pair's_order": {"agree": 3, "disagree": 2, "too_close_to_tell": 1}, "mean_difference": 0.165, "mean_absolute_difference_as_percent_of_the_mean_size": 15.5, "mean_absolute_difference_in_changes_between_members_as_percent_of_their_mean_size": 95.0}}}]}